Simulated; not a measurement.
{"formula": "LiAg2AuBr6", "space_group": "P1", "property": "Bader charges", "method": {"name": "r²SCAN+rVV10, with Bader's analysis of the density", "program": "our DFT code", "known_error": "In our tests on over 100 crystals, our DFT code's and VASP's mean charges of an element differed by 0.01 e in the median, and by about 0.3 e at most, in perchlorates, where our DFT code's match a calculation with all the electrons."}, "notes": ["Sites are numbered by element in the order of the structure's list, and are given only where an element's atoms differ by 0.05 e or more.", "A Bader charge is not an oxidation state: in a salt it's usually smaller, and in an alloy it also counts how the atoms share the space.", "Our own script averages the atoms' charges, and gives any maximum of the density on a bond between two like atoms of a non-metal or metalloid to those atoms.", "The values leave out spin–orbit coupling.", "The remaining notes are on the crystal's structure and ground state.", "r²SCAN+rVV10 puts Cu's and Ag's filled d levels too high, so such a compound's gap is typically 1 to 2 eV too narrow, and can close."], "caution": "The crystal's structure or ground state is in some doubt; see the notes after the results.", "values": {"mean_charges_e": {"Li": 0.9, "Ag": 0.55, "Au": 0.54, "Br": -0.42}, "charges_of_unlike_sites_e": {"Br1": -0.38, "Br2": -0.32, "Br3": -0.59, "Br4": -0.58, "Br5": -0.29, "Br6": -0.37}, "mean_basin_volumes_Å3": {"Li": 4.0, "Ag": 20.5, "Au": 20.6, "Br": 33.3}}, "structure": {"cell": {"a": 6.795, "b": 7.189, "c": 6.898, "alpha": 87.8, "beta": 64.86, "gamma": 62.78}, "sites": [["Li", "1a", 0, 0, 0], ["Ag", "1a", 0.6133, 0.6225, 0.1804], ["Ag", "1a", 0.6065, 0.1509, 0.7393], ["Au", "1a", -0.0172, 0.5745, 0.5353], ["Br", "1a", 0.1329, 0.8101, 0.6047], ["Br", "1a", 0.1434, 0.3302, 0.7595], ["Br", "1a", 0.4246, 0.8821, 0.9493], ["Br", "1a", 0.5553, 0.2895, 1.1263], ["Br", "1a", 0.8305, 0.3522, 0.4488], ["Br", "1a", 0.8006, 0.8263, 0.3196]], "relaxed_in": "r²SCAN+rVV10", "starting_structure": "a calculated one from the Alexandria database"}, "ground_state": {"method": "r²SCAN+rVV10", "program": "our DFT code", "energy_above_hull_meV_per_atom": 56, "magnetic_order": "none"}, "notes_on_the_results": {"notes": ["The remaining notes are on the crystal's structure and ground state.", "The crystal's relaxation moved far from the starting structure."]}, "run_times": {"this_property": ["Our DFT code, r²SCAN+rVV10 single point with Bader charges (10 atoms, 150 k-points): 23 s on 16 vCPUs (Intel Xeon)."]}}